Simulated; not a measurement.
{"formula": "BeAl2O4", "space_group": "Pnma", "property": "the cohesive energy", "method": {"name": "diffusion Monte Carlo on cohesion, starting from the crystal as relaxed in r²SCAN", "program": "QMCPACK 4.4.0; Quantum ESPRESSO 7.5", "as_run": ["QMCPACK calculated the energy by diffusion Monte Carlo, with the nodes of LDA's orbitals, for the structure that r²SCAN relaxed, and moved no atom."], "by_quantity": ["cohesive energy: diffusion Monte Carlo"], "in_general": "Fixed-node diffusion Monte Carlo on LDA's orbitals with ccECP pseudopotentials, extrapolated from two supercells and two time steps, without vibrations or spin–orbit coupling. In our tests this set-up missed twelve simple crystals' measurements without zero-point energy (Goldzak et al., 2022) by 0.05 eV per atom on average and 0.12 at most. r²SCAN's average was 0.06. This set-up missed some compounds of Ti or later groups' metals by up to 0.8. Quantum ESPRESSO gives the crystal's orbitals and size corrections, and QMCPACK its energy. The free atoms are QMCPACK's on PySCF's orbitals, or PySCF's alone for H, Li, Be, Na and Mg. Our own scripts extrapolate the energies.", "caveats": ["The error is that of the walks' statistics and of the extrapolation from two supercells to an endless crystal, with an allowance for the fixed nodes and the pseudopotentials. That allowance, 0.06 eV per atom, mostly cancels between two forms of one formula. But a run scatters by about 0.02, or about its statistical error where that is larger, and such scatter doesn't cancel."]}, "notes": ["QMCPACK calculated the energy by diffusion Monte Carlo, with the nodes of LDA's orbitals, for the structure that r²SCAN relaxed, and moved no atom.", "The error is that of the walks' statistics and of the extrapolation from two supercells to an endless crystal, with an allowance for the fixed nodes and the pseudopotentials. That allowance, 0.06 eV per atom, mostly cancels between two forms of one formula. But a run scatters by about 0.02, or about its statistical error where that is larger, and such scatter doesn't cancel. The statistical error is a chosen aim, which longer walks would lower."], "values": {"cohesive_energy_by_diffusion_Monte_Carlo_in_eV_per_atom": 6.37, "correction_by_diffusion_Monte_Carlo_to_the_cohesive_energy_in_eV_per_atom": -0.05}, "structure": {"cell": {"a": 9.403, "b": 5.473, "c": 4.422}, "sites": [["Be", "4c", 0.0925, 0.25, 0.4328], ["Al", "4a", 0, 0, 0], ["Al", "4c", 0.2726, 0.25, 0.9949], ["O", "4c", 0.0903, 0.25, 0.7868], ["O", "4c", 0.4333, 0.25, 0.241], ["O", "8d", 0.1632, 0.0157, 0.2568]], "relaxed_in": "r²SCAN", "starting_structure": "a measured one from the Crystallography Open Database"}, "notes_on_the_results": {"notes": ["Cohesive energy by diffusion Monte Carlo: 6.37 ± 0.07 eV per atom, from free atoms with the same pseudopotentials, without zero-point motion.", "r²SCAN itself gives 6.42 eV per atom, so the correction by diffusion Monte Carlo is −0.05 ± 0.07.", "The walks were in supercells of 28 and 84 atoms at a time step of 0.025 Ha⁻¹, and in the smaller at 0.05 too. Their cohesive energies were first corrected in LDA, by −0.135 and −0.002 eV per atom for their k-points, and by −0.286 and −0.095 for their size, after Kwee, Zhang and Krakauer (2008). The extrapolation to an endless crystal then changes the larger's by +0.021, and that to no time step by −0.047. The walks' statistics alone give an error of 0.022."], "on_the_method": {"uncertainty_of_the_calculation": {"cohesive energy": "0.07 eV per atom"}}}, "run_times": {"this_calculation": ["Quantum ESPRESSO, LDA ground states without and with the KZK finite-size correction (28 atoms, 48 k-points, 420 Ry cutoff): 6.7 min on 32 vCPUs (Intel Xeon)."]}}